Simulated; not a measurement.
{"formula": "Ca2Mn(BO3)2", "space_group": "P-1", "property": "band gap", "method": {"name": "HSE06, without phonons or spin–orbit coupling", "program": "dft"}, "notes": ["Whether the gap is direct is judged in the zone of the magnetic cell, which is twice as large as the crystal's primitive cell and folds its bands.", "Excitations within a partly filled d shell can absorb light far below this gap.", "The remaining notes are on the crystal's structure and ground state.", "r²SCAN+U can choose the wrong magnetic order, or give one to a crystal that really has none."], "structure": {"cell": {"a": 5.049, "b": 5.107, "c": 6.015, "alpha": 113.35, "beta": 91.77, "gamma": 119.53}, "sites": [["Ca", "2i", 0.2751, 0.4695, 0.6821], ["Mn", "1a", 0, 0, 0], ["B", "2i", 0.3394, 0.7912, 0.2468], ["O", "2i", 0.1923, 0.5134, 0.2931], ["O", "2i", 0.2209, 0.9966, 0.3086], ["O", "2i", 0.4241, 0.1557, 0.8671]], "relaxed_in": "r²SCAN+U (U = 1.7 eV on Mn)", "starting_structure": "a calculated one from the Alexandria database"}, "values": {"band_gap_eV": 4.65, "gap_type": "indirect", "least_direct_gap_eV": 4.73, "sizes_of_the_largest_moments_within_atomic_spheres_μB": {"Mn": 4.24}}, "ground_state": {"method": "r²SCAN+U", "program": "dft", "energy_above_hull_meV_per_atom": 24, "band_gap_eV": 3.65, "magnetic_order": "antiferromagnetic"}, "notes_on_the_results": {"on_the_method": {"known_error": "We have no test on such salts of divalent manganese, and in our tests on ten ionic halides without moments, to which it gave 4 to 6 eV, HSE06 was 1.1 to 2.6 eV narrower than the measured band gap."}}, "run_times": {"this_property": ["HSE06 single point with band energies (22 atoms, 24 k-points, bands at 4 k-points, spin-polarised): 30 s on 16 vCPUs (AMD EPYC)."]}}